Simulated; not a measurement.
{"formula": "Cr2(SO4)3", "space_group": "R-3", "property": "relaxed structure and ground state", "method": {"name": "rev-vdW-DF2", "program": "VASP 6.6.1", "in_general": "The crystal is relaxed with density functional theory in VASP, a plane-wave PAW code, using rev-vdW-DF2, a nonlocal van der Waals functional, with spin. DFT starts from a learned potential's guess (PET-MAD or PET-OMat) where that lies near the starting structure, and from the starting structure too where the guess goes far. A few collinear magnetic orders are tried wherever a moment survives, and the relaxation keeps the starting symmetry unless such an order lowers it. All this is at 0 K, for perfectly ordered crystals, without zero-point energy, spin–orbit coupling or a Hubbard U. VASP gives the energies, forces and stresses, and our own optimiser moves the atoms and the cell, with the stress corrected for the finite cutoff.", "caveats": ["This functional's exchange is a GGA's, which makes a magnetic insulator's gap far too narrow, or closes it. In our test rev-vdW-DF2 gave NiCl₂ 1.0 eV, where HSE06 gave 4.2."]}, "notes": ["This functional's exchange is a GGA's, which makes a magnetic insulator's gap far too narrow, or closes it. In our test rev-vdW-DF2 gave NiCl₂ 1.0 eV, where HSE06 gave 4.2."], "structure": {"cell": {"a": 8.129, "c": 22.101}, "sites": [["Cr", "6c", 0, 0, 0.1435], ["Cr", "6c", 0, 0, 0.3482], ["S", "18f", 0.0021, 0.2908, 0.7493], ["O", "18f", 0.0072, 0.8003, 0.1917], ["O", "18f", 0.0421, 0.2088, 0.0883], ["O", "18f", 0.09, 0.2281, 0.7017], ["O", "18f", 0.0912, 0.23, 0.4]], "relaxed_in": "rev-vdW-DF2", "starting_structure": "a measured one from the Crystallography Open Database", "before_relaxation": {"space_group": "R-3", "cell": {"a": 8.124, "c": 21.944}, "sites": [["Cr", "6c", 0, 0, 0.1439], ["Cr", "6c", 0, 0, 0.3492], ["S", "18f", 0.0023, 0.2908, 0.7493], ["O", "18f", 0.0073, 0.8036, 0.1927], ["O", "18f", 0.0349, 0.2049, 0.0891], ["O", "18f", 0.0824, 0.2252, 0.7009], ["O", "18f", 0.0849, 0.2271, 0.4008]]}}, "values": {"volume_Å3_per_atom": 12.4, "density_g_per_cm3": 3.09, "formation_energy_eV_per_atom": -1.555, "band_gap_eV": 1.85, "least_direct_gap_eV": 1.88, "magnetic_order": "antiferromagnetic", "net_spin_moment_μB_per_formula_unit": 0.0, "largest_atomic_spin_moment_μB": 2.37}, "measured": ["Measured at an unlisted temperature: a = 8.124 Å and c = 21.944 Å (Zeitschrift für Kristallographie 204, 57, 1993; COD 9011500). The relaxed volume is 0.8% larger. In the measured cell, the relaxed fractional coordinates put every atom within 0.06 Å of its measured place."], "notes_on_the_results": {"notes": ["Relaxed Cr₂(SO₄)₃: space group R-3, 34 atoms in the primitive cell, 12.40 Å³ per atom, 3.09 g/cm³", "Neighbours: Cr1 and Cr2 have 6 O at 1.96 to 1.99 Å [CrO₆ octahedron, angles 83 to 98°]. S has 4 O (3 at 1.48 and 1 at 1.50 Å). O1, O2, O3 and O4 have 1 S at 1.48 to 1.50 Å and 1 Cr at 1.96 to 1.99 Å (S–O–Cr 134 to 151°).", "Formation energy: −1.555 eV per atom, from antiferromagnetic bcc Cr (space group Im-3m), orthorhombic S₈ (space group Fddd) and O₂ molecules.", "Magnetism: antiferromagnetic, with no net moment. Spins are opposed in all of the Cr1–Cr2 pairs at 4.52 Å and in all of the Cr2–Cr2 pairs at 4.74 Å. The spins form alternating (012) layers, 2.4 to 3.5 Å apart. The moments within atomic spheres, whose radii are about 0.4 of each atom's shortest bond and so grow with it, are Cr1 ±2.36, Cr2 ±2.37 μB.", "This is the lowest state found from 14 collinear starts. On the structure relaxed from parallel spins, rougher runs with fewer k-points give the states these energies in meV per Cr, by the share of pairs that are opposed: this order (all of Cr1–Cr2 at 4.52 Å, all of Cr2–Cr2 at 4.74 Å and all of Cr1–Cr1 at 4.80 Å), −5.1; all of Cr1–Cr2 at 4.52 Å, 2/3 of Cr2–Cr2 at 4.74 Å and 2/3 of Cr1–Cr1 at 4.80 Å, −3.4; all of Cr1–Cr2 at 4.52 Å, 2/3 of Cr2–Cr2 at 4.74 Å and 1/3 of Cr1–Cr1 at 4.80 Å, −2.4; parallel, 0. With the full k-points, and relaxed only where that promised a gain, this state lies 5.0 meV per Cr below parallel spins. Relaxing this order promised next to no gain, so its structure is the one to which the parallel start relaxed. The list leaves out further states, from −1.4 up.", "Band gap (rev-vdW-DF2): 1.85 eV, indirect, from the zone-boundary point k = (0.5, 0, 0.5) to the zone-boundary point k = (0, 0.5, 1). The least direct gap is 1.88 eV, at the zone-boundary point k = (0, 0.5, 1). Here k is in the reciprocal axes of the conventional cell."]}, "run_times": {"this_calculation": ["The learned potential PET-OMat, first guess at the structure, which DFT may not use (34 atoms): 10 s on 4 vCPUs (AMD EPYC).", "VASP, rev-vdW-DF2 single point, 18 runs: from 74 s (34 atoms, 16 k-points, light settings) to 19 min (68 atoms, 16 k-points, spin-polarised, light settings) on 32 vCPUs, summing to 99 min.", "The learned potential PET-OMat, finite-difference Hessian to precondition DFT's relaxation (34 atoms): 11 s on 4 vCPUs (AMD EPYC).", "VASP, rev-vdW-DF2 relaxation (34 atoms, 16 k-points, spin-polarised, 5 steps): 9.8 min on 32 vCPUs (AMD EPYC).", "VASP, rev-vdW-DF2 single point with band energies (34 atoms, 4×4×4 k-mesh, bands at 88 k-points, spin-polarised): 22 min on 32 vCPUs (AMD EPYC).", "Together these used 69 vCPU-hours."]}}